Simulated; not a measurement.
{"material": "amorphous Er₁O₀.₉₁N₀.₃₉ on monolayer MoSe₂", "family": "amorphous insulators on monolayer channels", "design": {"channel": "MoSe2", "host": "Er", "guest": null, "share": 0.3, "nitrogen": 0.3}, "what": "one periodic stack of amorphous Er₁O₀.₉₁N₀.₃₉ and monolayer MoSe₂, with two interfaces", "formula": "Er51Mo12H8N21O49Se24", "method": "A stack is periodic, with one perfect trigonal prismatic sheet of 12 formula units between the two faces of a film of the insulator. The film was melted and quenched alone by the learned potential PET-MAD, with every mass set to 25 u, and four hydrogens on each face, which extra anions balance (two H₂O in an oxide). Restraints kept it within 21 Å, the anions apart, and each hydrogen on an anion near its face. That potential, with D3's dispersion, laid the sheet on the film and set the stack's height. Then r²SCAN+rVV10 relaxed its atoms for up to about eight steps at Γ, and r²SCAN at one other k-point lined up the sheet and the film's middle by the potentials at their atoms. The insulator's edges are medians over 6 cells of the glass alone, which PET-MAD quenched and r²SCAN relaxed. They are from PBE0 with 1/ε∞ of exact exchange, in one snapshot of PET-MAD's zero-point and 300 K vibrations. The sheet is cut from the 2H crystal, as r²SCAN+rVV10 relaxes that. Its edges are the free sheet's in HSE06, each moved as spin–orbit coupling moves r²SCAN's. The code is our DFT code, but for the crystal, the spin–orbit shifts and the glass's ε∞, which are VASP's.", "check_against_measurements": {"summary": "This method failed its check, against 20 barriers for holes by photoemission on MoS₂ and WS₂ of one or more layers. A change of insulator was 1.31 eV off (root mean square), where 0.5 was allowed and predicting no change gives 1.28. The values were 1.0 eV off, and the worst, one each of TiO₂ and ZnO, 2.5 eV. Three changes of channel on silica were 0.95 eV off, against 0.57. Six conduction edges by internal photoemission were from 0.4 eV too low to 1.4 eV too high. These figures are from before hydrogen was tethered to the anions in the melt. The channel's gap, which the barrier for electrons subtracts, is unchecked, as are the density, the permittivity and the bonds.", "properties": {}}, "known_limit": "Where our DFT code holds a lanthanide's 4f shell in the core, it uses pslibrary's PAW files with an added f projector. That projector was set by agreement with VASP, so a repeat in VASP isn't wholly independent.", "caveats": ["The barriers rest on the dipoles of the film's faces, which the potential and the assumed amount of hydrogen set, and the standard errors leave that out. The potential feels no long-range field, and nothing keeps a film unpolarised. So a stack's barriers are for the film's middle, between faces whose own can differ by 2 eV. An insulator that is grown on a sheet may meet it quite differently, and its screening of the sheet's gap isn't included.", "A stack has a gap if r²SCAN gives it over 0.3 eV at its one k-point. The others are averaged in, and the mean is unsound if they are the majority.", "The learned potential treated Er as Y. DFT has Er with its 4f shell in the core, so the edges leave out any 4f levels.", "By our own rule, a cell is partly crystallised if its cations' strongest Bragg peak is over half a perfect crystal's. Glassy ones have 0.15 to 0.4 of it, and some lie between.", "The hybrid's gaps of these glasses can miss those of real films by about 2 eV either way. Silica's is 9.9 eV against a measured 8.9 (Afanas'ev and Stesmans, 2000).", "The quick quench leaves defects in some films, such as molecules of water, or silicon with under four anions."], "this_stack": {"electron_barrier_ev": null, "hole_barrier_ev": null, "r2scan_gap_at_one_k_point_ev": 0.107}, "mean_of_all_stacks": {"electron_barrier_ev": null, "hole_barrier_ev": null, "percent_with_a_gap": 25.0}, "partly_crystallised": false, "strongest_bragg_peak_of_the_cations": 0.354, "closest_pair_across_without_hydrogen": {"atoms": "Se–O", "angstrom": 2.89}, "hydrogens_on_no_anion": 0, "oxygens_with_two_or_more_hydrogens": 0, "quench_ps": 14.7, "structure_from_learned_potential": {"lattice_angstrom": [[11.46, 0.0, 0.0], [-5.73, 9.924, 0.0], [0.0, 0.0, 25.286]], "sites_fractional": [["Mo", 0.1668, 0.6797, 0.0646], ["Se", 0.8358, 0.3446, 0.9974], ["Se", 0.8303, 0.3465, 0.127], ["Mo", 0.3339, 0.0133, 0.0633], ["Se", 0.002, 0.6795, 0.9977], ["Se", 0.9972, 0.6778, 0.1282], ["Mo", 0.1674, 0.1783, 0.0627], ["Se", 0.8344, 0.8454, 0.9966], ["Se", 0.8342, 0.8442, 0.1286], ["Mo", 0.3344, 0.512, 0.0639], ["Se", 0.9997, 0.178, 0.9984], ["Se", 0.0008, 0.1766, 0.1285], ["Mo", 0.502, 0.8449, 0.0629], ["Se", 0.1679, 0.5144, 0.0001], ["Se", 0.1662, 0.5115, 0.1294], ["Mo", 0.5001, 0.3469, 0.0618], ["Se", 0.169, 0.0125, 0.9973], ["Se", 0.1675, 0.0123, 0.1287], ["Mo", 0.668, 0.6786, 0.0623], ["Se", 0.3321, 0.347, 0.997], ["Se", 0.3337, 0.344, 0.1278], ["Mo", 0.8342, 0.0102, 0.0628], ["Se", 0.4992, 0.6772, 0.9974], ["Se", 0.5024, 0.6781, 0.1288], ["Mo", 0.6681, 0.1785, 0.062], ["Se", 0.3333, 0.8459, 0.999], ["Se", 0.3362, 0.8475, 0.1284], ["Mo", 0.833, 0.5115, 0.0614], ["Se", 0.5008, 0.1787, 0.9969], ["Se", 0.5017, 0.1822, 0.1272], ["Mo", 0.0012, 0.8466, 0.0627], ["Se", 0.6666, 0.5118, 0.9959], ["Se", 0.6672, 0.5114, 0.127], ["Mo", 0.9992, 0.3445, 0.0642], ["Se", 0.6681, 0.011, 0.9969], ["Se", 0.669, 0.0119, 0.1271], ["O", 0.9357, 0.3063, 0.4414], ["Er", 0.9801, 0.9189, 0.3936], ["Er", 0.3831, 0.5894, 0.7243], ["Er", 0.3726, 0.6638, 0.3532], ["Er", 0.6737, 0.5247, 0.3466], ["Er", 0.672, 0.9129, 0.7013], ["Er", 0.8231, 0.8172, 0.8072], ["Er", 0.5547, 0.193, 0.8677], ["O", 0.4102, 0.0596, 0.5795], ["Er", 0.1646, 0.5238, 0.8252], ["O", 0.6444, 0.1147, 0.4083], ["O", 0.1456, 0.3089, 0.2849], ["Er", 0.8329, 0.478, 0.8157], ["O", 0.3856, 0.2443, 0.869], ["N", 0.7679, 0.6914, 0.5265], ["O", 0.5901, 0.5423, 0.4373], ["Er", 0.2249, 0.1029, 0.3219], ["O", 0.2133, 0.9185, 0.6892], ["O", 0.1266, 0.1451, 0.668], ["N", 0.8773, 0.6871, 0.3825], ["N", 0.4871, 0.808, 0.4376], ["O", 0.8677, 0.398, 0.6054], ["Er", 0.4663, 0.4106, 0.8094], ["O", 0.5976, 0.305, 0.797], ["O", 0.7092, 0.584, 0.811], ["Er", 0.096, 0.4914, 0.2587], ["O", 0.3288, 0.4915, 0.8052], ["O", 0.2713, 0.4844, 0.4117], ["Er", 0.8017, 0.5753, 0.4603], ["Er", 0.0633, 0.6875, 0.3538], ["N", 0.4653, 0.6277, 0.5361], ["Er", 0.5161, 0.9365, 0.5326], ["O", 0.4916, 0.4628, 0.7229], ["Er", 0.165, 0.8016, 0.8893], ["O", 0.3189, 0.7252, 0.8778], ["Er", 0.7196, 0.579, 0.7166], ["Er", 0.5015, 0.4466, 0.5371], ["N", 0.0666, 0.3542, 0.8925], ["O", 0.9565, 0.57, 0.5093], ["O", 0.8123, 0.4537, 0.7255], ["N", 0.9886, 0.1549, 0.5385], ["O", 0.0824, 0.957, 0.4858], ["Er", 0.6262, 0.7403, 0.4685], ["O", 0.5883, 0.0892, 0.2385], ["O", 0.1821, 0.9219, 0.3687], ["O", 0.6549, 0.3845, 0.5331], ["Er", 0.0625, 0.2209, 0.7399], ["N", 0.4909, 0.7367, 0.6561], ["Er", 0.9549, 0.3878, 0.5249], ["Er", 0.383, 0.8994, 0.2536], ["O", 0.5097, 0.5833, 0.3364], ["N", 0.927, 0.7838, 0.7399], ["O", 0.502, 0.4073, 0.221], ["Er", 0.4125, 0.9692, 0.6597], ["N", 0.9724, 0.3595, 0.7839], ["Er", 0.5754, 0.2267, 0.4683], ["N", 0.1824, 0.4433, 0.6725], ["N", 0.9895, 0.9802, 0.302], ["N", 0.85, 0.1775, 0.6903], ["O", 0.1386, 0.7205, 0.2629], ["O", 0.1637, 0.4589, 0.544], ["O", 0.3563, 0.3309, 0.6], ["O", 0.0475, 0.6441, 0.8341], ["N", 0.5225, 0.1972, 0.6768], ["Er", 0.8192, 0.0987, 0.4716], ["Er", 0.8639, 0.6015, 0.5822], ["Er", 0.0782, 0.3255, 0.378], ["N", 0.3009, 0.7733, 0.5499], ["N", 0.4217, 0.305, 0.3278], ["Er", 0.6302, 0.2386, 0.5994], ["O", 0.6334, 0.0733, 0.8306], ["Er", 0.3682, 0.259, 0.6849], ["Er", 0.9591, 0.4011, 0.6887], ["N", 0.0215, 0.4739, 0.3377], ["Er", 0.6391, 0.7245, 0.5998], ["O", 0.9697, 0.079, 0.8076], ["O", 0.7739, 0.3256, 0.8765], ["N", 0.1444, 0.1735, 0.4004], ["Er", 0.2907, 0.6346, 0.4785], ["O", 0.6101, 0.0258, 0.6146], ["Er", 0.2267, 0.9138, 0.5394], ["Er", 0.0204, 0.919, 0.6688], ["O", 0.6907, 0.5707, 0.6303], ["Er", 0.3949, 0.3883, 0.4031], ["N", 0.2682, 0.942, 0.8269], ["Er", 0.6616, 0.9654, 0.364], ["Er", 0.1487, 0.7968, 0.761], ["Er", 0.1981, 0.0939, 0.8339], ["O", 0.9134, 0.2968, 0.2297], ["Er", 0.6572, 0.1997, 0.7391], ["Er", 0.8705, 0.2041, 0.8451], ["Er", 0.3122, 0.6224, 0.6008], ["O", 0.2635, 0.2239, 0.7651], ["O", 0.7115, 0.9188, 0.5305], ["N", 0.625, 0.7982, 0.7757], ["Er", 0.953, 0.1395, 0.2659], ["O", 0.797, 0.9274, 0.4214], ["O", 0.7177, 0.3884, 0.2999], ["O", 0.3943, 0.2847, 0.4784], ["O", 0.0138, 0.8857, 0.8776], ["O", 0.5302, 0.9781, 0.7306], ["O", 0.3116, 0.6014, 0.2701], ["O", 0.336, 0.0531, 0.2642], ["O", 0.0278, 0.8251, 0.5909], ["Er", 0.1708, 0.1712, 0.4838], ["O", 0.2204, 0.7087, 0.4082], ["O", 0.8538, 0.152, 0.3353], ["Er", 0.9149, 0.9047, 0.5433], ["O", 0.4049, 0.0181, 0.4775], ["Er", 0.4787, 0.8645, 0.806], ["Er", 0.5277, 0.2569, 0.2585], ["Er", 0.156, 0.2972, 0.6059], ["O", 0.2802, 0.7015, 0.7629], ["O", 0.6988, 0.3888, 0.4114], ["Er", 0.3696, 0.9227, 0.4014], ["Er", 0.3818, 0.4456, 0.2706], ["N", 0.8258, 0.9075, 0.6326], ["N", 0.4592, 0.88, 0.328], ["O", 0.7086, 0.1726, 0.5219], ["Er", 0.8199, 0.0881, 0.6056], ["Er", 0.8029, 0.3157, 0.3594], ["H", 0.088, 0.7461, 0.2398], ["H", 0.9659, 0.8948, 0.2809], ["H", 0.8283, 0.2923, 0.2363], ["H", 0.6374, 0.097, 0.2066], ["H", 0.9755, 0.8952, 0.9104], ["H", 0.3547, 0.6995, 0.9073], ["H", 0.1338, 0.3316, 0.9092], ["H", 0.0285, 0.3813, 0.9235]]}, "structure_after_r2scan": {"lattice_angstrom": [[11.46, 0.0, 0.0], [-5.73, 9.924, 0.0], [0.0, 0.0, 25.286]], "sites_fractional": [["Mo", 0.1692, 0.7045, 0.0644], ["Se", 0.8369, 0.3707, 0.9974], ["Se", 0.8338, 0.3714, 0.1288], ["Mo", 0.3362, 0.0381, 0.0633], ["Se", 0.0036, 0.7042, 0.9976], ["Se", 0.0005, 0.7039, 0.129], ["Mo", 0.1708, 0.2045, 0.0624], ["Se", 0.8362, 0.8701, 0.9972], ["Se", 0.8363, 0.87, 0.1287], ["Mo", 0.3356, 0.537, 0.0637], ["Se", 0.002, 0.2034, 0.9982], ["Se", 0.004, 0.2022, 0.1287], ["Mo", 0.503, 0.8706, 0.0631], ["Se", 0.1688, 0.5382, 0.9992], ["Se", 0.1682, 0.5364, 0.1302], ["Mo", 0.5018, 0.3719, 0.0624], ["Se", 0.1708, 0.0379, 0.9967], ["Se", 0.17, 0.0385, 0.129], ["Mo", 0.6692, 0.7031, 0.0628], ["Se", 0.3355, 0.3725, 0.9966], ["Se", 0.3363, 0.3703, 0.129], ["Mo", 0.8361, 0.0362, 0.0628], ["Se", 0.5017, 0.7033, 0.9975], ["Se", 0.5034, 0.704, 0.1292], ["Mo", 0.6698, 0.2043, 0.0628], ["Se", 0.3349, 0.8708, 0.9979], ["Se", 0.3373, 0.8719, 0.1294], ["Mo", 0.8344, 0.5367, 0.0626], ["Se", 0.5032, 0.2041, 0.9969], ["Se", 0.5032, 0.2068, 0.1282], ["Mo", 0.0039, 0.8719, 0.0629], ["Se", 0.6689, 0.5374, 0.9965], ["Se", 0.6674, 0.5359, 0.1288], ["Mo", 0.0012, 0.37, 0.0641], ["Se", 0.6695, 0.0372, 0.9969], ["Se", 0.671, 0.0375, 0.1279], ["O", 0.9368, 0.3013, 0.4444], ["Er", 0.976, 0.9016, 0.399], ["Er", 0.3821, 0.5838, 0.7204], ["Er", 0.384, 0.6596, 0.3559], ["Er", 0.6687, 0.5075, 0.3528], ["Er", 0.6589, 0.903, 0.6956], ["Er", 0.8111, 0.7897, 0.8012], ["Er", 0.5676, 0.1967, 0.8629], ["O", 0.4108, 0.0515, 0.5757], ["Er", 0.1622, 0.5249, 0.8188], ["O", 0.6522, 0.1078, 0.4165], ["O", 0.1431, 0.3068, 0.2927], ["Er", 0.8334, 0.4695, 0.8077], ["O", 0.389, 0.2354, 0.8648], ["N", 0.7715, 0.6871, 0.5259], ["O", 0.59, 0.5324, 0.4388], ["Er", 0.2219, 0.0916, 0.3312], ["O", 0.2094, 0.9116, 0.6849], ["O", 0.1322, 0.1484, 0.6705], ["N", 0.877, 0.6744, 0.3856], ["N", 0.4919, 0.7973, 0.436], ["O", 0.8772, 0.4093, 0.6043], ["Er", 0.4638, 0.3929, 0.8021], ["O", 0.5998, 0.3028, 0.7934], ["O", 0.7047, 0.5732, 0.8041], ["Er", 0.0965, 0.4783, 0.2665], ["O", 0.2887, 0.4441, 0.7917], ["O", 0.2768, 0.4813, 0.4118], ["Er", 0.7975, 0.5633, 0.4625], ["Er", 0.0635, 0.6745, 0.3594], ["N", 0.4663, 0.6166, 0.5353], ["Er", 0.5156, 0.9297, 0.5325], ["O", 0.4915, 0.4572, 0.7184], ["Er", 0.1523, 0.7927, 0.88], ["O", 0.3086, 0.7208, 0.8739], ["Er", 0.7165, 0.5659, 0.7103], ["Er", 0.5039, 0.436, 0.5388], ["N", 0.0597, 0.3641, 0.8878], ["O", 0.9555, 0.5651, 0.5092], ["O", 0.8056, 0.4424, 0.7204], ["N", 0.9913, 0.1434, 0.5394], ["O", 0.0818, 0.9475, 0.4857], ["Er", 0.6285, 0.7311, 0.4707], ["O", 0.5599, 0.0756, 0.2303], ["O", 0.1807, 0.9085, 0.3735], ["O", 0.655, 0.3731, 0.5357], ["Er", 0.1242, 0.2636, 0.744], ["N", 0.4933, 0.7203, 0.6537], ["Er", 0.9573, 0.3874, 0.526], ["Er", 0.3746, 0.8915, 0.2596], ["O", 0.5129, 0.5722, 0.3382], ["N", 0.9226, 0.7716, 0.7348], ["O", 0.4815, 0.381, 0.2239], ["Er", 0.4101, 0.9718, 0.6551], ["N", 0.9746, 0.3655, 0.7778], ["Er", 0.5743, 0.215, 0.4733], ["N", 0.1847, 0.4369, 0.6721], ["N", 0.9935, 0.9763, 0.3089], ["N", 0.8107, 0.1754, 0.6797], ["O", 0.1405, 0.7088, 0.2688], ["O", 0.1637, 0.4529, 0.5438], ["O", 0.3489, 0.3224, 0.5969], ["O", 0.0418, 0.6379, 0.8265], ["N", 0.5214, 0.1928, 0.6722], ["Er", 0.8267, 0.0948, 0.4749], ["Er", 0.8698, 0.6016, 0.5816], ["Er", 0.0822, 0.3254, 0.3843], ["N", 0.3044, 0.7649, 0.5484], ["N", 0.4192, 0.2952, 0.333], ["Er", 0.652, 0.237, 0.6015], ["O", 0.6331, 0.0733, 0.8242], ["Er", 0.3742, 0.258, 0.6786], ["Er", 0.9523, 0.3897, 0.6866], ["N", 0.0144, 0.4618, 0.342], ["Er", 0.6424, 0.7176, 0.5977], ["O", 0.0164, 0.1227, 0.8093], ["O", 0.7802, 0.325, 0.8707], ["N", 0.1504, 0.1742, 0.4049], ["Er", 0.2972, 0.6258, 0.4792], ["O", 0.598, 0.0021, 0.6128], ["Er", 0.2296, 0.9039, 0.538], ["Er", 0.0189, 0.9202, 0.6679], ["O", 0.6889, 0.5626, 0.626], ["Er", 0.3917, 0.3775, 0.4078], ["N", 0.253, 0.9278, 0.8193], ["Er", 0.6591, 0.9556, 0.3732], ["Er", 0.1456, 0.7872, 0.7537], ["Er", 0.2007, 0.09, 0.8288], ["O", 0.9178, 0.2848, 0.232], ["Er", 0.6498, 0.1888, 0.7345], ["Er", 0.8822, 0.2078, 0.8354], ["Er", 0.3172, 0.6137, 0.5981], ["O", 0.2886, 0.2159, 0.7612], ["O", 0.7097, 0.9101, 0.531], ["N", 0.6236, 0.7976, 0.7732], ["Er", 0.956, 0.1349, 0.2767], ["O", 0.8021, 0.9208, 0.4262], ["O", 0.7057, 0.3658, 0.3059], ["O", 0.397, 0.2755, 0.4808], ["O", 0.002, 0.8756, 0.8706], ["O", 0.5204, 0.9682, 0.7262], ["O", 0.3094, 0.5863, 0.2762], ["O", 0.328, 0.0418, 0.2718], ["O", 0.0284, 0.8241, 0.5906], ["Er", 0.1747, 0.1596, 0.487], ["O", 0.2238, 0.6978, 0.4103], ["O", 0.8471, 0.1412, 0.3406], ["Er", 0.9176, 0.8991, 0.5432], ["O", 0.4037, 0.0062, 0.4767], ["Er", 0.479, 0.8643, 0.8004], ["Er", 0.5163, 0.2422, 0.2652], ["Er", 0.1519, 0.2889, 0.6062], ["O", 0.2835, 0.6951, 0.7606], ["O", 0.6936, 0.3744, 0.4163], ["Er", 0.3659, 0.9082, 0.403], ["Er", 0.3771, 0.4312, 0.2782], ["N", 0.8239, 0.9026, 0.6325], ["N", 0.4653, 0.8778, 0.33], ["O", 0.7183, 0.1677, 0.5265], ["Er", 0.8114, 0.0735, 0.6021], ["Er", 0.8001, 0.3037, 0.3658], ["H", 0.0865, 0.7368, 0.2491], ["H", 0.9728, 0.8911, 0.2881], ["H", 0.8386, 0.2928, 0.237], ["H", 0.649, 0.0874, 0.232], ["H", 0.9649, 0.8941, 0.9017], ["H", 0.3431, 0.6977, 0.9045], ["H", 0.1243, 0.3392, 0.9054], ["H", 0.0158, 0.3891, 0.9173]]}, "definitions": "The barrier for holes is the channel's valence edge less the insulator's, and that for electrons is the insulator's conduction edge less the channel's. By our own rule, the glass's valence edge passes over one filled level for every 20 anions, which in oxides usually puts it 0.2 to 0.7 eV under the highest, and with nitrogen can put it further. Its conduction edge passes over up to as many empty levels that are spread over fewer than ten atoms.", "notes_on_the_results": {"why_null": "Most of this design's stacks have no gap, so charge can cross their interfaces and pin the line-up. The mean barriers are left null, as are those of each stack with no gap."}, "run_times": ["r²SCAN and HSE06 on the channel in our DFT code, 2 runs (3 to 12 atoms): 10 to 58 s each on 16 vCPUs (AMD EPYC).", "melt, quench and vibrations of the glass with PET-MAD, 6 runs (99 atoms): 1,935 to 2,659 s each on 4 vCPUs (AMD EPYC).", "r²SCAN relaxation of the glass in our DFT code, 6 runs (99 atoms): 198 to 2,080 s each on 16 vCPUs (AMD EPYC, Intel Xeon).", "levels of the glass in our DFT code, once with HSE06 and twice with dielectric-dependent PBE0, 6 runs (99 atoms): 238 to 650 s each on 16 vCPUs (AMD EPYC, Intel Xeon).", "melt and quench of the film with PET-MAD, 16 runs (129 atoms): 1,368 to 2,570 s each on 4 vCPUs (AMD EPYC, Intel Xeon).", "relaxation of the sheet on the film with PET-MAD and D3, 16 runs (165 atoms): 214 to 756 s each on 4 vCPUs (AMD EPYC).", "r²SCAN+rVV10 relaxation of the stack in our DFT code, 16 runs (165 atoms): 118 to 369 s each on 16 vCPUs (AMD EPYC, Intel Xeon)."]}